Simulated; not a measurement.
{"formula": "ZrMo4", "space_group": "I4/m", "property": "Bader charges", "method": {"name": "r²SCAN, with Bader's analysis of the density", "program": "our DFT code", "known_error": "In our tests on over 100 crystals, our DFT code's and VASP's mean charges of an element differed by 0.01 e in the median, and by about 0.3 e at most, in perchlorates, where our DFT code's match a calculation with all the electrons."}, "notes": ["A Bader charge is not an oxidation state: in a salt it's usually smaller, and in an alloy it also counts how the atoms share the space.", "Our own script averages the atoms' charges, and gives any maximum of the density on a bond between two like atoms of a non-metal or metalloid to those atoms.", "Electrons between the atoms, as in an electride, count as an atom's unless the density has a maximum there."], "structure": {"cell": {"a": 7.224, "c": 3.194}, "sites": [["Zr", "2a", 0, 0, 0], ["Mo", "8h", 0.1906, 0.3976, 0]], "relaxed_in": "r²SCAN", "starting_structure": "a calculated one from the Alexandria database"}, "values": {"mean_charges_e": {"Zr": 1.15, "Mo": -0.29}, "mean_basin_volumes_Å3": {"Zr": 13.7, "Mo": 17.4}}, "ground_state": {"method": "r²SCAN", "program": "our DFT code", "energy_above_hull_meV_per_atom": 72, "magnetic_order": "none"}, "run_times": {"this_property": ["Our DFT code, r²SCAN single point with Bader charges (5 atoms, 1,029 k-points): 19 s on 4 vCPUs (AMD EPYC)."]}}